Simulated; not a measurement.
{"material": "amorphous Ga₀.₉Mg₀.₁O₁.₄₅ on Ge", "family": "amorphous insulators on silicon, germanium and other cubic channels", "design": {"channel": "Ge", "host": "Ga", "guest": "Mg", "share": 0.1, "nitrogen": 0}, "what": "one cell of amorphous Ga₀.₉Mg₀.₁O₁.₄₅", "formula": "Ga46Mg5O74", "method": "Quenched from the melt with the learned potential PET-MAD, which also gave the vibrations, and relaxed with its cell in r²SCAN (our DFT code). The gap with vibrations is from one snapshot, so its difference from the gap at rest is noisy. A gap is at Γ. It passes over one filled level for every 20 anions, and up to as many empty ones that are spread over fewer than ten atoms. The optical permittivity is from r²SCAN in VASP.", "check_against_measurements": {"summary": "This method failed its check, against internal photoemission from one group on 12 channels and photoemission from seven groups on silicon. Between channels, a change in the insulator's conduction edge over the channel's valence edge was 0.68 eV off (root mean square), where 0.5 was allowed and predicting no change gives 0.70. A change of insulator was 0.69 eV off for electrons, against 0.64, and 0.87 for holes, against 0.92. Without silica, both were about twice as far off as predicting no change. Against internal photoemission, the conduction edges of insulators other than silica lay 0.5 eV too low on silicon, on average, and 0.5 eV too high on germanium. Barriers for holes were 0.7 eV too high on average, and Al₂O₃'s and HfO₂'s on silicon 0.9 to 2.3 eV too high. Nine of the alloy channels weren't compared, SiGe among them. The channel's gap, which the barrier for electrons subtracts, is unchecked, as are the density, the permittivity and the bonds.", "properties": {}}, "caveats": ["By our own rule, a cell is partly crystallised if its cations' strongest Bragg peak is over half a perfect crystal's. Glassy ones have 0.15 to 0.4 of it, and some lie between.", "The hybrid's gaps of these glasses can miss those of real films by about 2 eV either way. Silica's is 9.9 eV against a measured 8.9 (Afanas'ev and Stesmans, 2000)."], "quench_ps": 13.8, "partly_crystallised": false, "density_g_cm3": 4.951, "optical_permittivity_zz": 3.372, "gap_ev": {"r2scan": 2.696, "hse06": 3.855, "dielectric_dependent_pbe0": 5.06, "dielectric_dependent_pbe0_with_vibrations": 4.78}, "cations": {"Ga": {"anions_around": 4.457, "median_bond_angstrom": 1.883}, "Mg": {"anions_around": 4.8, "median_bond_angstrom": 2.026}}, "largest_force_left_ev_angstrom": 0.016, "structure_from_learned_potential": {"lattice_angstrom": [[11.471, 0.0, 0.0], [0.0, 11.471, 0.0], [0.0, 0.0, 11.471]], "sites_fractional": [["Mg", 0.5447, 0.431, 0.2052], ["O", 0.9783, 0.6793, 0.3133], ["O", 0.5231, 0.3949, 0.585], ["O", 0.8455, 0.9106, 0.9343], ["O", 0.8572, 0.7371, 0.4898], ["O", 0.2262, 0.9959, 0.0529], ["O", 0.8776, 0.2647, 0.5599], ["Ga", 0.1126, 0.5012, 0.6712], ["O", 0.2536, 0.0045, 0.378], ["Mg", 0.5901, 0.1891, 0.392], ["O", 0.8023, 0.5663, 0.189], ["O", 0.5629, 0.1907, 0.7723], ["O", 0.4329, 0.1402, 0.019], ["O", 0.7758, 0.0481, 0.7318], ["Ga", 0.2621, 0.149, 0.9963], ["O", 0.3611, 0.5543, 0.9582], ["Ga", 0.8318, 0.357, 0.4312], ["Ga", 0.6994, 0.886, 0.9901], ["Mg", 0.7156, 0.1856, 0.132], ["Ga", 0.5643, 0.6161, 0.7183], ["O", 0.1299, 0.7985, 0.9429], ["Ga", 0.1083, 0.454, 0.4002], ["Ga", 0.6209, 0.4742, 0.4766], ["Ga", 0.0151, 0.7618, 0.5876], ["Ga", 0.7624, 0.7274, 0.6242], ["Mg", 0.5593, 0.7085, 0.4028], ["Ga", 0.8335, 0.6096, 0.3501], ["O", 0.8687, 0.2026, 0.3301], ["O", 0.2809, 0.3048, 0.9008], ["Ga", 0.5754, 0.3454, 0.7312], ["Ga", 0.6885, 0.6861, 0.1565], ["Ga", 0.5044, 0.8629, 0.7851], ["O", 0.6834, 0.1528, 0.9652], ["O", 0.9595, 0.8692, 0.1893], ["Ga", 0.6661, 0.9384, 0.2905], ["Ga", 0.3589, 0.5513, 0.3346], ["Ga", 0.2696, 0.8627, 0.9736], ["O", 0.71, 0.7209, 0.3154], ["O", 0.3332, 0.8543, 0.8175], ["O", 0.891, 0.2427, 0.8757], ["Ga", 0.8566, 0.1187, 0.47], ["O", 0.898, 0.8064, 0.695], ["Ga", 0.1373, 0.995, 0.4874], ["O", 0.1837, 0.6064, 0.801], ["Ga", 0.4827, 0.6582, 0.9927], ["O", 0.9462, 0.6749, 0.9517], ["Ga", 0.2663, 0.2234, 0.7636], ["O", 0.525, 0.5278, 0.3568], ["O", 0.6525, 0.8403, 0.6743], ["O", 0.5154, 0.4784, 0.7984], ["Ga", 0.1754, 0.9735, 0.7542], ["Ga", 0.6572, 0.995, 0.6275], ["O", 0.4017, 0.7109, 0.3216], ["Ga", 0.3912, 0.0816, 0.6018], ["Ga", 0.2607, 0.7324, 0.7289], ["O", 0.4956, 0.9864, 0.6734], ["O", 0.0705, 0.6141, 0.5715], ["O", 0.7351, 0.3329, 0.7443], ["O", 0.0452, 0.8669, 0.4604], ["Ga", 0.9496, 0.1939, 0.0165], ["O", 0.9329, 0.3229, 0.1191], ["O", 0.1507, 0.3296, 0.2964], ["Ga", 0.0037, 0.2714, 0.2599], ["Ga", 0.1115, 0.3381, 0.8861], ["O", 0.4542, 0.1065, 0.4588], ["O", 0.4696, 0.2657, 0.2675], ["O", 0.6786, 0.3486, 0.1416], ["O", 0.9568, 0.4189, 0.3449], ["Ga", 0.7474, 0.1816, 0.8191], ["Ga", 0.8031, 0.6348, 0.8989], ["O", 0.5545, 0.5977, 0.1201], ["O", 0.7079, 0.7205, 0.9942], ["O", 0.0199, 0.1034, 0.5168], ["O", 0.1512, 0.8285, 0.669], ["O", 0.6098, 0.6335, 0.5618], ["Ga", 0.3093, 0.3053, 0.2748], ["O", 0.2775, 0.0789, 0.8362], ["O", 0.2015, 0.8359, 0.2275], ["Ga", 0.1241, 0.6939, 0.2492], ["O", 0.3491, 0.4517, 0.1916], ["Ga", 0.0992, 0.6322, 0.9453], ["O", 0.0624, 0.1008, 0.2431], ["O", 0.674, 0.3301, 0.4146], ["Ga", 0.8593, 0.3958, 0.8229], ["O", 0.195, 0.5812, 0.3466], ["O", 0.1256, 0.4658, 0.9834], ["O", 0.667, 0.8667, 0.1469], ["Ga", 0.893, 0.941, 0.7833], ["O", 0.7832, 0.5116, 0.4664], ["Ga", 0.2045, 0.0181, 0.2171], ["O", 0.7406, 0.6183, 0.7496], ["O", 0.1033, 0.3842, 0.5463], ["Ga", 0.9228, 0.8276, 0.3559], ["O", 0.3907, 0.7845, 0.0501], ["O", 0.2709, 0.4329, 0.6903], ["Ga", 0.3502, 0.5196, 0.8009], ["O", 0.3864, 0.6413, 0.687], ["O", 0.803, 0.4778, 0.9478], ["O", 0.8267, 0.9665, 0.3462], ["O", 0.1039, 0.2093, 0.9903], ["O", 0.1695, 0.6347, 0.1065], ["O", 0.0311, 0.0117, 0.7985], ["O", 0.858, 0.0946, 0.0981], ["O", 0.5546, 0.8865, 0.3992], ["Ga", 0.2554, 0.5021, 0.0718], ["Ga", 0.359, 0.8075, 0.2049], ["O", 0.3231, 0.407, 0.4196], ["Ga", 0.3628, 0.3779, 0.5676], ["Ga", 0.9252, 0.0221, 0.2194], ["O", 0.363, 0.2331, 0.6403], ["Ga", 0.0328, 0.2476, 0.5995], ["O", 0.1096, 0.2425, 0.7393], ["O", 0.6151, 0.0912, 0.2417], ["O", 0.2379, 0.0307, 0.6108], ["Ga", 0.4556, 0.1257, 0.1785], ["O", 0.4092, 0.9664, 0.2195], ["O", 0.7012, 0.083, 0.5025], ["Mg", 0.975, 0.8331, 0.0194], ["Ga", 0.8084, 0.4307, 0.1061], ["Ga", 0.4185, 0.9735, 0.3806], ["O", 0.0077, 0.4399, 0.7845], ["O", 0.5304, 0.7143, 0.8471], ["Ga", 0.541, 0.1095, 0.9105], ["O", 0.5727, 0.9481, 0.9056], ["O", 0.2864, 0.1681, 0.18]]}, "structure_after_r2scan": {"lattice_angstrom": [[11.089, 0.1, 0.014], [0.1, 11.55, 0.453], [0.014, 0.453, 11.836]], "sites_fractional": [["Mg", 0.5422, 0.4169, 0.1942], ["O", 0.9669, 0.6864, 0.3266], ["O", 0.52, 0.4026, 0.5831], ["O", 0.8346, 0.9214, 0.9348], ["O", 0.8468, 0.7299, 0.5267], ["O", 0.2342, 0.9822, 0.0643], ["O", 0.887, 0.2638, 0.5732], ["Ga", 0.1073, 0.5035, 0.6457], ["O", 0.2543, 0.9708, 0.4033], ["Mg", 0.61, 0.1597, 0.379], ["O", 0.811, 0.5587, 0.17], ["O", 0.4828, 0.2441, 0.7969], ["O", 0.4351, 0.147, 0.03], ["O", 0.7886, 0.0786, 0.7352], ["Ga", 0.2652, 0.1304, 0.0073], ["O", 0.357, 0.547, 0.973], ["Ga", 0.843, 0.3462, 0.434], ["Ga", 0.6872, 0.8823, 0.987], ["Mg", 0.7123, 0.1751, 0.109], ["Ga", 0.4972, 0.6504, 0.6965], ["O", 0.1527, 0.7913, 0.942], ["Ga", 0.1116, 0.444, 0.3785], ["Ga", 0.6155, 0.4317, 0.4568], ["Ga", 0.9887, 0.7858, 0.6041], ["Ga", 0.7389, 0.7295, 0.6465], ["Mg", 0.5724, 0.6921, 0.4124], ["Ga", 0.843, 0.5763, 0.3264], ["O", 0.891, 0.2015, 0.3608], ["O", 0.273, 0.353, 0.8654], ["Ga", 0.5612, 0.3721, 0.7355], ["Ga", 0.6818, 0.6739, 0.1546], ["Ga", 0.4956, 0.8816, 0.788], ["O", 0.6776, 0.1647, 0.9448], ["O", 0.9929, 0.8406, 0.1435], ["Ga", 0.6603, 0.9178, 0.2728], ["Ga", 0.3555, 0.5423, 0.3202], ["Ga", 0.2856, 0.8614, 0.9778], ["O", 0.7147, 0.6952, 0.3093], ["O", 0.3301, 0.8844, 0.8241], ["O", 0.915, 0.2619, 0.8879], ["Ga", 0.8814, 0.1178, 0.5011], ["O", 0.8748, 0.841, 0.7008], ["Ga", 0.1462, 0.972, 0.5239], ["O", 0.1999, 0.6166, 0.8061], ["Ga", 0.4813, 0.6516, 0.9876], ["O", 0.9525, 0.6998, 0.9245], ["Ga", 0.2994, 0.2387, 0.7685], ["O", 0.5257, 0.5, 0.343], ["O", 0.6389, 0.8539, 0.6942], ["O", 0.4856, 0.5048, 0.7793], ["Ga", 0.1976, 0.9819, 0.772], ["Ga", 0.6722, 0.0058, 0.6435], ["O", 0.4176, 0.6927, 0.3206], ["Ga", 0.4016, 0.0995, 0.5941], ["Ga", 0.2238, 0.7247, 0.684], ["O", 0.5159, 0.0381, 0.6953], ["O", 0.0939, 0.6571, 0.6012], ["O", 0.7254, 0.3485, 0.7558], ["O", 0.0136, 0.8862, 0.471], ["Ga", 0.9663, 0.1941, 0.0257], ["O", 0.9438, 0.3057, 0.1325], ["O", 0.1447, 0.3033, 0.3098], ["Ga", 0.0149, 0.2246, 0.2612], ["Ga", 0.0968, 0.344, 0.873], ["O", 0.4694, 0.0843, 0.4566], ["O", 0.4757, 0.2527, 0.2677], ["O", 0.6858, 0.3362, 0.1374], ["O", 0.9486, 0.4391, 0.3401], ["Ga", 0.7787, 0.2034, 0.8267], ["Ga", 0.8068, 0.6425, 0.9119], ["O", 0.5545, 0.5817, 0.1151], ["O", 0.691, 0.7185, 0.9869], ["O", 0.0426, 0.1015, 0.5475], ["O", 0.1314, 0.861, 0.6645], ["O", 0.6075, 0.6544, 0.5814], ["Ga", 0.3107, 0.2908, 0.2806], ["O", 0.292, 0.0994, 0.8531], ["O", 0.212, 0.8254, 0.2388], ["Ga", 0.0958, 0.7127, 0.2241], ["O", 0.338, 0.4367, 0.1909], ["Ga", 0.1035, 0.6372, 0.9415], ["O", 0.0601, 0.0667, 0.2412], ["O", 0.6832, 0.2939, 0.4253], ["Ga", 0.8405, 0.4545, 0.7967], ["O", 0.1871, 0.5782, 0.3267], ["O", 0.1123, 0.4665, 0.9755], ["O", 0.6522, 0.8484, 0.1395], ["Ga", 0.8959, 0.9586, 0.7918], ["O", 0.7677, 0.4959, 0.4552], ["Ga", 0.2157, 0.9937, 0.2342], ["O", 0.7783, 0.6088, 0.7608], ["O", 0.0937, 0.3971, 0.5343], ["Ga", 0.8943, 0.8078, 0.3932], ["O", 0.4038, 0.7775, 0.0589], ["O", 0.2754, 0.4806, 0.6586], ["Ga", 0.3221, 0.5009, 0.8264], ["O", 0.3733, 0.7341, 0.6287], ["O", 0.8173, 0.4814, 0.9495], ["O", 0.8238, 0.9304, 0.3077], ["O", 0.1251, 0.2188, 0.9947], ["O", 0.1434, 0.6243, 0.1063], ["O", 0.0466, 0.9926, 0.8398], ["O", 0.867, 0.0867, 0.0959], ["O", 0.565, 0.8673, 0.3958], ["Ga", 0.237, 0.4963, 0.0772], ["Ga", 0.373, 0.798, 0.209], ["O", 0.3157, 0.3994, 0.4103], ["Ga", 0.3538, 0.393, 0.5583], ["Ga", 0.936, 0.9737, 0.1938], ["O", 0.3354, 0.2429, 0.6147], ["Ga", 0.0505, 0.2508, 0.6078], ["O", 0.1249, 0.2493, 0.7426], ["O", 0.6214, 0.0768, 0.2296], ["O", 0.2598, 0.0287, 0.6276], ["Ga", 0.455, 0.1172, 0.1858], ["O", 0.4081, 0.9561, 0.2364], ["O", 0.7335, 0.0519, 0.5052], ["Mg", 0.9975, 0.8543, 0.979], ["Ga", 0.8191, 0.4205, 0.1016], ["Ga", 0.4208, 0.9496, 0.398], ["O", 0.003, 0.45, 0.7615], ["O", 0.5053, 0.7191, 0.8385], ["Ga", 0.5261, 0.1216, 0.9016], ["O", 0.5588, 0.9583, 0.9105], ["O", 0.2843, 0.151, 0.1999]]}, "run_times": ["r²SCAN and HSE06 on the channel's crystal in our DFT code (8 atoms): 44 s on 16 vCPUs (Intel Xeon).", "melt, quench and vibrations of the glass with PET-MAD, 6 runs (125 atoms): 1,055 to 1,255 s each on 4 vCPUs (Intel Xeon).", "r²SCAN relaxation of the glass in our DFT code, 6 runs (125 atoms): 165 to 654 s each on 16 vCPUs (AMD EPYC, Intel Xeon).", "levels of the glass in our DFT code, once with HSE06 and twice with dielectric-dependent PBE0, 6 runs (125 atoms): 412 to 789 s each on 16 vCPUs (AMD EPYC, Intel Xeon).", "melt and quench of the insulator on the channel with PET-MAD, 10 runs (256 atoms): 844 to 1,543 s each on 16 vCPUs (AMD EPYC, Intel Xeon).", "r²SCAN relaxation of the stack in our DFT code, 10 runs (256 atoms): 254 to 946 s each on 16 vCPUs (AMD EPYC, Intel Xeon)."]}